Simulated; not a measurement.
{"material": "amorphous SiO₂/largely crystalline HfO₂ with an oxide layer of 75% Lu and 25% Be", "family": "dipole layers between amorphous silica and largely crystalline hafnia", "design": {"dopant": "Lu", "codopant": "Be", "share": 25}, "added_cations_1e14_per_cm2": {"Be": 1.81, "Lu": 5.44}, "method": "Learned potentials made this structure. NEP89 quenched the two films, and PET-MAD relaxed them, and then, with every mass set to 25 u, melted the middle of the stack at 5000 K, held it at 3200 K for 4.5 ps, cooled it to 1400 K in 9 ps and then to 100 K, and relaxed it. r²SCAN at 500 eV (PAW, Γ point, dipole correction) then relaxed it for up to 12 steps, towards 0.12 eV/Å. Atoms tagged 0 stayed where the potentials put them, and those tagged 2 moved as one body. The undoped stacks' and crystalline oxides' values were calculated beforehand in the DFT code, with the same PAW files. A threshold shift is the vacuum step of a blank, which is the same stack with a layer of HfO₂, less this stack's.", "check_against_measurements": "This method missed its check: for six elements, differences between mean shifts were 0.32 V off, where 0.25 was allowed and predicting no change gives 0.44. That supports a large change's direction, and not its size. The other quantities are unchecked. No measured shift was compared for Be. No measured shift was compared for Lu.", "limits": "There is no silicon channel, gate metal or fixed charge, and the layer was put at the interface by hand. The potentials have no explicit long-range electrostatics. PET-MAD's energies favour large dipoles more than r²SCAN's do, so it probably exaggerates differences between layers. The slab's free faces can set its gap. The melt's height is fixed by an assumed volume for each oxide, which the added thickness mostly repeats.", "note": "This is one small glass. Its step scatters from glass to glass by 0.6 to 1.2 V, depending on the layer, so only the mean of many is a prediction. A state's shares are as the DFT code divides it among the atoms, and another division would give other shares.", "zero_of_the_shifts": "The blank only adds HfO₂ to HfO₂, which should shift nothing, yet its vacuum step lies 0.26 ± 0.05 V from that of the stack with no layer, for an unknown cause. So the zero of these shifts is unsure by about that much, and those from the blank were mostly more negative than the measured ones. This layer's mean shift is negative from the blank and positive from the stack with no layer, so the calculation doesn't show which way it moves a threshold.", "threshold_shift_of_all_cells_V": {"mean": -0.246, "standard_error": 0.077, "cells": 128, "mean_from_the_stack_with_no_layer": 0.019}, "r2SCAN": {"vacuum_step_hafnia_less_silica_eV": -1.942, "slab_gap_eV": 3.362, "highest_filled_state_shares": {"O": 0.86, "Si": 0.01, "Hf": 0.03, "Lu": 0.11, "Be": 0.0}, "lowest_empty_state_shares": {"O": 0.4, "Si": 0.0, "Hf": 0.6, "Lu": 0.0, "Be": 0.0}, "threshold_shift_V": 0.267, "largest_force_left_eV_per_angstrom": 0.529, "dopants": {"Be": {"effective_coordination_number": 3.55, "oxygen_bond_angstrom": 1.626, "share_of_its_oxygens_on_Si": 0.12, "share_of_its_oxygens_on_Hf": 0.88}, "Lu": {"effective_coordination_number": 5.17, "oxygen_bond_angstrom": 2.217, "share_of_its_oxygens_on_Si": 0.22, "share_of_its_oxygens_on_Hf": 0.87}}, "Si_O_Si_bridges": 44, "oxygens_on_one_Si": 8, "O_O_bonds": 0}, "structure_from_the_learned_potentials": {"cell_angstrom": [10.5, 10.5, 29.0], "elements": "O O O Si O O O Si Si Si O O O O Si O O O O O O O O O O Si Si O O O Si Si O Si O O Si O O O Si Si Si O Si O O Si O O O O O O O O Si O Si O O Si Si O Si O Si Si O Si O O O Hf O O Hf O O Hf O O O Hf O O Hf Hf Hf O O Hf Hf O O O Hf Hf O O O O O O O Hf O Hf Hf Hf O O O O O O O Hf O O Hf O O Hf O Hf O O O Hf Hf O Hf O O O O O O O O Hf Hf O O Lu O O Be Lu O O Lu Lu O O Lu Lu O O O O Be", "tags": "1001110110101101100000101001101011100010000010100111001000101100001101112212211111121222211122112122221221111212122211112211211111112121122221211111111111111111111", "positions_angstrom": [[5.085, 4.047, 13.185], [8.244, 7.063, 5.268], [1.873, 1.411, 7.087], [1.714, 3.43, 11.344], [2.117, 2.736, 12.762], [2.395, 6.434, 10.283], [1.326, 9.439, 7.356], [7.245, 6.152, 11.15], [9.851, 2.534, 9.746], [7.905, 9.722, 8.564], [6.76, 1.184, 11.973], [9.821, 8.393, 6.546], [7.411, 7.691, 11.703], [2.32, 0.173, 12.25], [4.308, 3.884, 6.477], [2.768, 8.418, 14.97], [5.311, 2.844, 10.586], [9.495, 9.501, 8.893], [7.973, 9.884, 5.353], [5.726, 4.216, 5.753], [7.394, 2.097, 5.62], [3.8, 10.243, 7.582], [3.458, 8.401, 11.701], [7.485, 3.846, 7.67], [7.54, 5.949, 9.54], [7.238, 3.66, 6.057], [0.405, 1.994, 6.837], [0.775, 2.428, 10.498], [8.299, 5.295, 12.035], [1.698, 5.361, 7.823], [4.904, 5.561, 12.785], [2.68, 9.256, 8.204], [2.981, 3.872, 10.425], [3.195, 9.892, 11.129], [8.909, 1.476, 10.545], [7.784, 0.582, 7.683], [1.443, 4.853, 6.293], [3.001, 4.612, 5.782], [4.426, 1.55, 13.009], [8.394, 4.509, 5.278], [8.338, 4.94, 8.528], [3.43, 1.327, 7.477], [1.965, 6.646, 8.762], [0.536, 7.417, 8.82], [7.961, 8.491, 13.017], [4.382, 4.26, 8.081], [9.233, 4.035, 9.575], [0.031, 8.687, 7.949], [7.431, 8.528, 7.525], [2.384, 9.715, 9.738], [4.567, 0.208, 10.869], [5.58, 6.446, 14.002], [0.649, 3.451, 6.2], [0.347, 5.81, 5.49], [7.249, 9.985, 10.002], [4.195, 2.248, 6.39], [9.213, 5.822, 5.805], [9.158, 5.789, 7.432], [5.24, 1.523, 11.578], [9.852, 1.128, 5.956], [3.976, 6.519, 16.494], [2.821, 1.36, 13.252], [8.248, 0.815, 6.129], [3.086, 7.684, 8.144], [8.273, 8.459, 6.11], [10.147, 2.132, 8.232], [2.523, 7.068, 11.768], [4.182, 3.346, 9.488], [3.798, 1.894, 8.949], [7.93, 0.374, 11.211], [1.064, 7.388, 12.438], [5.669, 5.831, 11.364], [9.237, 1.102, 21.456], [5.314, 9.938, 22.157], [5.388, 3.918, 16.592], [4.04, 2.796, 23.354], [5.513, 6.259, 21.844], [4.965, 6.916, 19.378], [9.581, 8.048, 21.087], [2.329, 4.498, 19.716], [0.798, 4.696, 11.62], [10.123, 5.828, 19.814], [6.953, 8.807, 14.283], [2.933, 7.821, 23.101], [7.239, 5.646, 18.42], [1.145, 4.472, 21.661], [5.407, 2.725, 21.814], [7.867, 1.059, 22.992], [0.475, 6.468, 21.644], [2.478, 2.925, 16.569], [5.165, 2.225, 19.609], [6.709, 1.082, 19.016], [2.693, 4.474, 22.964], [3.494, 9.776, 23.549], [9.055, 3.845, 21.176], [7.272, 6.941, 20.81], [0.074, 2.67, 21.921], [2.41, 0.486, 19.711], [6.112, 8.207, 22.646], [6.962, 6.046, 23.341], [3.899, 4.379, 21.318], [6.427, 4.444, 21.437], [5.77, 1.256, 17.29], [8.827, 9.58, 22.954], [1.238, 8.416, 22.191], [10.156, 5.85, 12.642], [7.299, 1.896, 15.034], [4.785, 7.79, 15.284], [8.646, 4.465, 19.219], [8.088, 7.68, 22.516], [9.049, 8.1, 18.327], [9.236, 2.728, 23.474], [9.571, 8.947, 15.712], [1.562, 2.804, 23.526], [1.663, 6.23, 23.405], [1.217, 0.813, 21.986], [0.46, 10.27, 19.505], [7.111, 7.786, 18.979], [8.043, 4.762, 15.513], [0.068, 2.619, 15.515], [10.324, 9.909, 21.393], [3.966, 7.849, 21.443], [1.707, 2.591, 19.986], [4.211, 2.584, 17.611], [6.25, 0.116, 23.732], [9.991, 9.817, 17.41], [3.347, 6.026, 12.687], [3.084, 9.211, 19.65], [2.462, 0.956, 14.79], [5.22, 5.67, 17.738], [0.57, 6.926, 18.349], [7.921, 2.641, 18.804], [7.999, 4.372, 22.839], [9.805, 4.072, 17.721], [6.53, 0.997, 21.427], [2.082, 6.646, 20.111], [1.362, 8.557, 17.297], [6.76, 2.811, 23.322], [9.392, 6.105, 22.852], [3.916, 0.999, 21.478], [4.118, 6.087, 23.363], [2.696, 9.972, 16.329], [2.792, 1.195, 23.125], [4.0, 4.333, 18.681], [4.735, 9.714, 15.967], [8.291, 6.853, 15.798], [0.927, 0.525, 16.697], [0.507, 5.572, 14.354], [1.388, 1.856, 15.891], [0.706, 7.729, 14.894], [6.417, 7.511, 16.855], [8.558, 9.879, 12.348], [0.868, 4.449, 16.186], [6.773, 0.038, 15.738], [1.671, 5.313, 18.0], [3.224, 0.75, 17.944], [6.388, 3.747, 14.734], [8.739, 2.652, 16.495], [9.109, 7.472, 13.674], [6.548, 9.584, 19.607], [8.281, 0.41, 17.37], [10.319, 6.494, 16.548], [3.488, 7.724, 19.946]]}, "structure_after_r2SCAN": {"cell_angstrom": [10.5, 10.5, 29.0], "elements": "O O O Si O O O Si Si Si O O O O Si O O O O O O O O O O Si Si O O O Si Si O Si O O Si O O O Si Si Si O Si O O Si O O O O O O O O Si O Si O O Si Si O Si O Si Si O Si O O O Hf O O Hf O O Hf O O O Hf O O Hf Hf Hf O O Hf Hf O O O Hf Hf O O O O O O O Hf O Hf Hf Hf O O O O O O O Hf O O Hf O O Hf O Hf O O O Hf Hf O Hf O O O O O O O O Hf Hf O O Lu O O Be Lu O O Lu Lu O O Lu Lu O O O O Be", "tags": "1001110110101101100000101001101011100010000010100111001000101100001101112212211111121222211122112122221221111212122211112211211111112121122221211111111111111111111", "positions_angstrom": [[5.255, 4.35, 13.381], [8.244, 7.063, 5.268], [1.873, 1.411, 7.087], [1.703, 3.601, 11.328], [2.16, 2.894, 12.713], [2.432, 6.411, 10.258], [1.326, 9.439, 7.356], [7.314, 6.174, 11.194], [9.899, 2.598, 9.724], [7.905, 9.722, 8.564], [6.857, 1.216, 11.923], [9.821, 8.393, 6.546], [7.709, 7.7, 11.668], [2.454, 0.308, 12.222], [4.308, 3.884, 6.477], [3.363, 8.914, 14.825], [5.411, 2.901, 10.474], [9.495, 9.501, 8.893], [7.973, 9.884, 5.353], [5.726, 4.216, 5.753], [7.394, 2.097, 5.62], [3.8, 10.243, 7.582], [3.481, 8.466, 11.634], [7.485, 3.846, 7.67], [7.61, 5.942, 9.593], [7.238, 3.66, 6.057], [0.405, 1.994, 6.837], [0.815, 2.562, 10.477], [8.184, 5.256, 12.264], [1.698, 5.361, 7.823], [4.97, 5.793, 12.796], [2.68, 9.256, 8.204], [3.017, 3.93, 10.42], [3.262, 9.97, 11.083], [8.955, 1.548, 10.49], [7.784, 0.582, 7.683], [1.443, 4.853, 6.293], [3.001, 4.612, 5.782], [4.55, 1.797, 12.823], [8.394, 4.509, 5.278], [8.338, 4.94, 8.528], [3.43, 1.327, 7.477], [1.965, 6.646, 8.762], [0.536, 7.417, 8.82], [8.211, 8.625, 12.919], [4.382, 4.26, 8.081], [9.269, 4.076, 9.558], [0.031, 8.687, 7.949], [7.431, 8.528, 7.525], [2.402, 9.78, 9.723], [4.667, 0.231, 10.816], [5.701, 6.897, 13.767], [0.649, 3.451, 6.2], [0.347, 5.81, 5.49], [7.264, 10.014, 10.0], [4.195, 2.248, 6.39], [9.213, 5.822, 5.805], [9.158, 5.789, 7.432], [5.36, 1.575, 11.448], [9.852, 1.128, 5.956], [4.649, 7.127, 16.428], [2.98, 1.573, 13.122], [8.248, 0.815, 6.129], [3.086, 7.684, 8.144], [8.273, 8.459, 6.11], [10.147, 2.132, 8.232], [2.553, 7.125, 11.691], [4.187, 3.362, 9.469], [3.798, 1.894, 8.949], [8.029, 0.424, 11.138], [1.094, 7.505, 12.317], [5.719, 5.961, 11.339], [10.06, 1.685, 21.205], [6.136, 10.522, 21.906], [6.321, 4.54, 16.279], [4.862, 3.379, 23.103], [6.336, 6.842, 21.593], [5.814, 7.436, 19.187], [10.406, 8.627, 20.826], [3.179, 5.03, 19.497], [0.72, 4.818, 11.675], [10.909, 6.384, 19.592], [7.19, 9.204, 14.062], [3.756, 8.405, 22.85], [8.087, 6.228, 18.021], [1.968, 5.055, 21.41], [6.23, 3.309, 21.563], [8.69, 1.642, 22.741], [1.298, 7.051, 21.393], [3.278, 3.399, 16.254], [5.999, 2.823, 19.357], [7.482, 1.661, 18.773], [3.516, 5.058, 22.712], [4.317, 10.36, 23.298], [9.865, 4.414, 20.934], [8.105, 7.497, 20.546], [0.897, 3.253, 21.67], [3.181, 1.07, 19.452], [6.935, 8.79, 22.395], [7.784, 6.63, 23.09], [4.722, 4.962, 21.067], [7.25, 5.028, 21.186], [6.57, 1.84, 17.016], [9.65, 10.163, 22.703], [2.061, 9.0, 21.94], [10.202, 5.895, 12.965], [7.993, 2.445, 14.7], [5.375, 8.346, 15.077], [9.402, 5.06, 18.999], [8.911, 8.264, 22.264], [9.73, 8.574, 18.008], [10.058, 3.312, 23.222], [10.448, 9.489, 15.432], [2.385, 3.388, 23.275], [2.486, 6.814, 23.154], [2.04, 1.396, 21.734], [1.221, 10.84, 19.291], [7.779, 8.372, 18.75], [9.008, 5.284, 14.907], [0.742, 3.081, 15.427], [11.147, 10.492, 21.141], [4.789, 8.432, 21.191], [2.466, 3.164, 19.773], [5.022, 3.181, 17.224], [7.073, 0.699, 23.481], [10.697, 10.322, 17.184], [3.386, 6.131, 12.655], [3.9, 9.797, 19.394], [2.819, 1.262, 14.694], [5.996, 6.215, 17.45], [1.419, 7.444, 18.144], [8.739, 3.193, 18.574], [8.822, 4.956, 22.588], [10.418, 4.78, 17.396], [7.353, 1.581, 21.176], [2.914, 7.209, 19.862], [2.115, 9.157, 17.307], [7.583, 3.395, 23.071], [10.214, 6.688, 22.6], [4.739, 1.583, 21.227], [4.941, 6.67, 23.112], [3.344, 10.467, 16.256], [3.615, 1.778, 22.874], [4.803, 4.85, 18.373], [5.343, 10.292, 15.792], [9.124, 7.215, 15.99], [1.655, 1.117, 16.78], [1.138, 5.904, 14.251], [2.047, 2.301, 15.779], [1.365, 8.178, 14.492], [7.113, 8.07, 16.661], [8.806, 9.967, 12.19], [1.651, 4.903, 16.014], [7.392, 0.596, 15.456], [2.436, 5.764, 17.824], [4.05, 1.368, 17.736], [7.208, 4.311, 14.157], [9.367, 3.211, 16.254], [9.333, 7.713, 13.721], [7.297, 10.168, 19.433], [8.974, 0.907, 17.072], [11.261, 7.077, 16.315], [4.281, 8.314, 19.71]]}, "run_times": ["melt and quench of 2 cells with the learned potential PET-MAD, 64 runs (163 atoms): 2,660 to 5,688 s each on 4 vCPUs (AMD EPYC, Intel Xeon).", "r²SCAN relaxation, 128 runs (163 atoms): 134 to 571 s each on 16 vCPUs (AMD EPYC, Intel Xeon).", "HSE06 single point, 4 runs (163 atoms): 427 to 854 s each on 16 vCPUs (AMD EPYC, Intel Xeon)."]}